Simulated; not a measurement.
{"material": "amorphous Ge₀.₈B₀.₂O₁.₉ on GaN", "family": "amorphous insulators on GaN and silicon carbide", "design": {"channel": "GaN", "host": "Ge", "guest": "B", "share": 0.2, "nitrogen": 0}, "what": "one periodic stack of amorphous Ge₀.₈B₀.₂O₁.₉ and GaN(0001), with two interfaces", "formula": "Ga120B8Ge32H18N120O85", "method": "Quenched from the melt with the learned potential PET-MAD, and partly relaxed in r²SCAN with the channel's inner planes held. The barriers use this stack's line-up, HSE06 edges for the channel, and dielectric-dependent PBE0 edges for the vibrating glass. The channel is two mirrored halves, whose backs are capped with hydrogen and face each other across a gap.", "check_against_measurements": {"summary": "Barriers for holes were compared with 18 photoemission values from three groups, mostly of simple oxides on GaN. A change of insulator within one group's values was 0.63 eV off, against 1.03 eV for predicting no change, but among the metal oxides alone it was hardly better than predicting no change. Barriers for electrons failed the same check (1.6 eV off, no better than no change), and oxynitrides, the interface's own dipole and the other properties are unchecked.", "properties": {"barrier for holes": {"bar": "missed, with an error in a change of 0.63 eV, where 0.5 was allowed and predicting no change gives 1.03", "least_change_taken_as_resolved": "0.65 eV"}}, "failed": {"barrier for electrons": "an error in a change of 1.63 eV, against a bar of 0.50 and 1.60 for predicting no change"}}, "known_limit": "Against 12 measured cases on GaN and SiC, ten of this method's conduction edges were within about 0.8 eV, as often high as low. MgO's was about 3 eV too low, and that of an oxide of Al and Ti 1.5 eV too high. So a change in the barrier for electrons between insulators was no better than predicting none.", "caveats": ["By our own rule, a cell is partly crystallised if its cations' strongest Bragg peak is over half a perfect crystal's. Glassy ones have 0.15 to 0.4 of it, and some lie between.", "The hybrid's gaps of these glasses can miss those of real films by about 2 eV either way. Silica's is 9.9 eV against a measured 8.9 (Afanas'ev and Stesmans, 2000), and MgO's barriers on GaN are 2.3 eV for holes and 0.1 for electrons, against a measured 1.2 and 2.8 (Supardan and colleagues, 2019)."], "quench_ps": 13.8, "partly_crystallised": false, "strongest_bragg_peak_of_the_cations": 0.177, "barriers_ev": {"electrons": 1.446, "holes": 2.729}, "r2scan_gap_at_one_k_point_ev": 2.234, "largest_force_left_ev_angstrom": 0.103, "structure_from_learned_potential": {"lattice_angstrom": [[9.567, 5.524, 0.0], [-9.567, 5.524, 0.0], [0.0, 0.0, 48.937]], "sites_fractional": [["Ga", 0.9999, 0.5, 0.5703], ["Ga", 0.1671, 0.8386, 0.5732], ["Ga", 0.9859, 0.9895, 0.5707], ["Ga", 0.168, 0.3319, 0.5727], ["Ga", 0.3277, 0.6624, 0.5731], ["Ga", 0.3341, 0.1678, 0.5743], ["Ga", 0.5042, 0.5007, 0.5711], ["Ga", 0.6701, 0.8336, 0.5742], ["Ga", 0.5024, 0.9981, 0.5746], ["Ga", 0.6674, 0.3311, 0.5736], ["Ga", 0.8364, 0.6652, 0.5729], ["Ga", 0.8455, 0.1734, 0.5761], ["N", 0.1678, 0.6717, 0.5598], ["N", 0.3374, 0.0026, 0.5611], ["N", 0.161, 0.1585, 0.5613], ["N", 0.3358, 0.501, 0.5603], ["N", 0.499, 0.8293, 0.5609], ["N", 0.4998, 0.3315, 0.5593], ["N", 0.67, 0.667, 0.5594], ["N", 0.8305, 0.0051, 0.5593], ["N", 0.6724, 0.1648, 0.5621], ["N", 0.8307, 0.4981, 0.5595], ["N", 0.9978, 0.831, 0.5591], ["N", 0.004, 0.3351, 0.5591], ["Ga", 0.1673, 0.6678, 0.52], ["Ga", 0.3346, 0.0009, 0.5209], ["Ga", 0.1665, 0.1656, 0.5207], ["Ga", 0.3338, 0.5006, 0.5202], ["Ga", 0.5003, 0.833, 0.5209], ["Ga", 0.5003, 0.3328, 0.5201], ["Ga", 0.6675, 0.6673, 0.5201], ["Ga", 0.8323, 0.0011, 0.52], ["Ga", 0.6681, 0.1662, 0.5215], ["Ga", 0.8319, 0.4995, 0.52], ["Ga", 0.9994, 0.8325, 0.5196], ["Ga", 0.9996, 0.3322, 0.52], ["N", 0.0, 0.5, 0.5072], ["N", 0.1667, 0.8333, 0.5072], ["N", 0.0, 0.0, 0.5072], ["N", 0.1667, 0.3333, 0.5072], ["N", 0.3333, 0.6667, 0.5072], ["N", 0.3333, 0.1667, 0.5072], ["N", 0.5, 0.5, 0.5072], ["N", 0.6667, 0.8333, 0.5072], ["N", 0.5, 0.0, 0.5072], ["N", 0.6667, 0.3333, 0.5072], ["N", 0.8333, 0.6667, 0.5072], ["N", 0.8333, 0.1667, 0.5072], ["Ga", 0.0, 0.5, 0.4672], ["Ga", 0.1667, 0.8333, 0.4672], ["Ga", 0.0, 0.0, 0.4672], ["Ga", 0.1667, 0.3333, 0.4672], ["Ga", 0.3333, 0.6667, 0.4672], ["Ga", 0.3333, 0.1667, 0.4672], ["Ga", 0.5, 0.5, 0.4672], ["Ga", 0.6667, 0.8333, 0.4672], ["Ga", 0.5, 0.0, 0.4672], ["Ga", 0.6667, 0.3333, 0.4672], ["Ga", 0.8333, 0.6667, 0.4672], ["Ga", 0.8333, 0.1667, 0.4672], ["N", 0.1667, 0.6667, 0.4541], ["N", 0.3333, 1.0, 0.4541], ["N", 0.1667, 0.1667, 0.4541], ["N", 0.3333, 0.5, 0.4541], ["N", 0.5, 0.8333, 0.4541], ["N", 0.5, 0.3333, 0.4541], ["N", 0.6667, 0.6667, 0.4541], ["N", 0.8333, 1.0, 0.4541], ["N", 0.6667, 0.1667, 0.4541], ["N", 0.8333, 0.5, 0.4541], ["N", 0.0, 0.8333, 0.4541], ["N", 1.0, 0.3333, 0.4541], ["Ga", 0.1667, 0.6667, 0.4141], ["Ga", 0.3333, 1.0, 0.4141], ["Ga", 0.1667, 0.1667, 0.4141], ["Ga", 0.3333, 0.5, 0.4141], ["Ga", 0.5, 0.8333, 0.4141], ["Ga", 0.5, 0.3333, 0.4141], ["Ga", 0.6667, 0.6667, 0.4141], ["Ga", 0.8333, 1.0, 0.4141], ["Ga", 0.6667, 0.1667, 0.4141], ["Ga", 0.8333, 0.5, 0.4141], ["Ga", 0.0, 0.8333, 0.4141], ["Ga", 1.0, 0.3333, 0.4141], ["N", 0.0, 0.5, 0.401], ["N", 0.1667, 0.8333, 0.401], ["N", 0.0, 0.0, 0.401], ["N", 0.1667, 0.3333, 0.401], ["N", 0.3333, 0.6667, 0.401], ["N", 0.3333, 0.1667, 0.401], ["N", 0.5, 0.5, 0.401], ["N", 0.6667, 0.8333, 0.401], ["N", 0.5, 0.0, 0.401], ["N", 0.6667, 0.3333, 0.401], ["N", 0.8333, 0.6667, 0.401], ["N", 0.8333, 0.1667, 0.401], ["Ga", 0.0, 0.5, 0.3611], ["Ga", 0.1667, 0.8333, 0.3611], ["Ga", 0.0, 0.0, 0.3611], ["Ga", 0.1667, 0.3333, 0.3611], ["Ga", 0.3333, 0.6667, 0.3611], ["Ga", 0.3333, 0.1667, 0.3611], ["Ga", 0.5, 0.5, 0.3611], ["Ga", 0.6667, 0.8333, 0.3611], ["Ga", 0.5, 0.0, 0.3611], ["Ga", 0.6667, 0.3333, 0.3611], ["Ga", 0.8333, 0.6667, 0.3611], ["Ga", 0.8333, 0.1667, 0.3611], ["N", 0.1667, 0.6667, 0.348], ["N", 0.3333, 1.0, 0.348], ["N", 0.1667, 0.1667, 0.348], ["N", 0.3333, 0.5, 0.348], ["N", 0.5, 0.8333, 0.348], ["N", 0.5, 0.3333, 0.348], ["N", 0.6667, 0.6667, 0.348], ["N", 0.8333, 1.0, 0.348], ["N", 0.6667, 0.1667, 0.348], ["N", 0.8333, 0.5, 0.348], ["N", 0.0, 0.8333, 0.348], ["N", 1.0, 0.3333, 0.348], ["H", 0.3333, 1.0, 0.3271], ["H", 0.1667, 0.1667, 0.3271], ["H", 0.3333, 0.5, 0.3271], ["H", 0.5, 0.8333, 0.3271], ["H", 0.6667, 0.6667, 0.3271], ["H", 0.6667, 0.1667, 0.3271], ["H", 0.8333, 0.5, 0.3271], ["H", 0.0, 0.8333, 0.3271], ["H", 1.0, 0.3333, 0.3271], ["Ga", 0.9939, 0.5125, 0.9988], ["Ga", 0.171, 0.8368, 0.0004], ["Ga", 0.0025, 0.0046, 0.001], ["Ga", 0.1657, 0.3348, 0.0004], ["Ga", 0.3283, 0.66, 0.0001], ["Ga", 0.3294, 0.1629, 0.9996], ["Ga", 0.498, 0.4979, 1.0], ["Ga", 0.6766, 0.8244, 0.0003], ["Ga", 0.4947, 0.9939, 0.0002], ["Ga", 0.6703, 0.3255, 0.0006], ["Ga", 0.8349, 0.669, 0.9983], ["Ga", 0.8256, 0.1781, 0.0004], ["N", 0.166, 0.6678, 0.0136], ["N", 0.3338, 0.0009, 0.0139], ["N", 0.1657, 0.1696, 0.0139], ["N", 0.331, 0.4954, 0.0142], ["N", 0.5035, 0.8272, 0.0109], ["N", 0.5012, 0.3296, 0.0111], ["N", 0.664, 0.6578, 0.0147], ["N", 0.832, 0.0071, 0.011], ["N", 0.657, 0.1575, 0.0155], ["N", 0.8243, 0.498, 0.0139], ["N", 0.0008, 0.8355, 0.0127], ["N", 0.9995, 0.3411, 0.011], ["Ga", 0.1664, 0.6666, 0.053], ["Ga", 0.3335, 0.0002, 0.0532], ["Ga", 0.1671, 0.1674, 0.0533], ["Ga", 0.3334, 0.4996, 0.0533], ["Ga", 0.5005, 0.8323, 0.0521], ["Ga", 0.5006, 0.333, 0.0521], ["Ga", 0.6665, 0.6649, 0.0535], ["Ga", 0.8329, 0.0012, 0.0525], ["Ga", 0.6651, 0.1655, 0.0541], ["Ga", 0.8321, 0.5002, 0.0531], ["Ga", 0.9999, 0.8327, 0.0527], ["Ga", 0.0007, 0.3353, 0.0523], ["N", 0.0, 0.5, 0.0661], ["N", 0.1667, 0.8333, 0.0661], ["N", 0.0, 0.0, 0.0661], ["N", 0.1667, 0.3333, 0.0661], ["N", 0.3333, 0.6667, 0.0661], ["N", 0.3333, 0.1667, 0.0661], ["N", 0.5, 0.5, 0.0661], ["N", 0.6667, 0.8333, 0.0661], ["N", 0.5, 0.0, 0.0661], ["N", 0.6667, 0.3333, 0.0661], ["N", 0.8333, 0.6667, 0.0661], ["N", 0.8333, 0.1667, 0.0661], ["Ga", 0.0, 0.5, 0.1061], ["Ga", 0.1667, 0.8333, 0.1061], ["Ga", 0.0, 0.0, 0.1061], ["Ga", 0.1667, 0.3333, 0.1061], ["Ga", 0.3333, 0.6667, 0.1061], ["Ga", 0.3333, 0.1667, 0.1061], ["Ga", 0.5, 0.5, 0.1061], ["Ga", 0.6667, 0.8333, 0.1061], ["Ga", 0.5, 0.0, 0.1061], ["Ga", 0.6667, 0.3333, 0.1061], ["Ga", 0.8333, 0.6667, 0.1061], ["Ga", 0.8333, 0.1667, 0.1061], ["N", 0.1667, 0.6667, 0.1192], ["N", 0.3333, 1.0, 0.1192], ["N", 0.1667, 0.1667, 0.1192], ["N", 0.3333, 0.5, 0.1192], ["N", 0.5, 0.8333, 0.1192], ["N", 0.5, 0.3333, 0.1192], ["N", 0.6667, 0.6667, 0.1192], ["N", 0.8333, 1.0, 0.1192], ["N", 0.6667, 0.1667, 0.1192], ["N", 0.8333, 0.5, 0.1192], ["N", 0.0, 0.8333, 0.1192], ["N", 1.0, 0.3333, 0.1192], ["Ga", 0.1667, 0.6667, 0.1592], ["Ga", 0.3333, 1.0, 0.1592], ["Ga", 0.1667, 0.1667, 0.1592], ["Ga", 0.3333, 0.5, 0.1592], ["Ga", 0.5, 0.8333, 0.1592], ["Ga", 0.5, 0.3333, 0.1592], ["Ga", 0.6667, 0.6667, 0.1592], ["Ga", 0.8333, 1.0, 0.1592], ["Ga", 0.6667, 0.1667, 0.1592], ["Ga", 0.8333, 0.5, 0.1592], ["Ga", 0.0, 0.8333, 0.1592], ["Ga", 1.0, 0.3333, 0.1592], ["N", 0.0, 0.5, 0.1723], ["N", 0.1667, 0.8333, 0.1723], ["N", 0.0, 0.0, 0.1723], ["N", 0.1667, 0.3333, 0.1723], ["N", 0.3333, 0.6667, 0.1723], ["N", 0.3333, 0.1667, 0.1723], ["N", 0.5, 0.5, 0.1723], ["N", 0.6667, 0.8333, 0.1723], ["N", 0.5, 0.0, 0.1723], ["N", 0.6667, 0.3333, 0.1723], ["N", 0.8333, 0.6667, 0.1723], ["N", 0.8333, 0.1667, 0.1723], ["Ga", 0.0, 0.5, 0.2123], ["Ga", 0.1667, 0.8333, 0.2123], ["Ga", 0.0, 0.0, 0.2123], ["Ga", 0.1667, 0.3333, 0.2123], ["Ga", 0.3333, 0.6667, 0.2123], ["Ga", 0.3333, 0.1667, 0.2123], ["Ga", 0.5, 0.5, 0.2123], ["Ga", 0.6667, 0.8333, 0.2123], ["Ga", 0.5, 0.0, 0.2123], ["Ga", 0.6667, 0.3333, 0.2123], ["Ga", 0.8333, 0.6667, 0.2123], ["Ga", 0.8333, 0.1667, 0.2123], ["N", 0.1667, 0.6667, 0.2254], ["N", 0.3333, 1.0, 0.2254], ["N", 0.1667, 0.1667, 0.2254], ["N", 0.3333, 0.5, 0.2254], ["N", 0.5, 0.8333, 0.2254], ["N", 0.5, 0.3333, 0.2254], ["N", 0.6667, 0.6667, 0.2254], ["N", 0.8333, 1.0, 0.2254], ["N", 0.6667, 0.1667, 0.2254], ["N", 0.8333, 0.5, 0.2254], ["N", 0.0, 0.8333, 0.2254], ["N", 1.0, 0.3333, 0.2254], ["H", 0.3333, 1.0, 0.2462], ["H", 0.1667, 0.1667, 0.2462], ["H", 0.3333, 0.5, 0.2462], ["H", 0.5, 0.8333, 0.2462], ["H", 0.6667, 0.6667, 0.2462], ["H", 0.6667, 0.1667, 0.2462], ["H", 0.8333, 0.5, 0.2462], ["H", 0.0, 0.8333, 0.2462], ["H", 1.0, 0.3333, 0.2462], ["O", 0.7884, 0.2896, 0.9723], ["Ge", 0.1266, 0.5095, 0.8643], ["Ge", 0.5143, 0.336, 0.6231], ["O", 0.3051, 0.8396, 0.6877], ["B", 0.5393, 0.865, 0.8159], ["O", 0.5658, 0.3697, 0.8909], ["O", 0.3823, 0.0308, 0.7305], ["O", 0.6594, 0.2576, 0.7236], ["O", 0.2182, 0.0418, 0.6863], ["O", 0.4908, 0.961, 0.6116], ["O", 0.6283, 0.9724, 0.8334], ["O", 0.5259, 0.3257, 0.8413], ["O", 0.6052, 0.3352, 0.9448], ["Ge", 0.9215, 0.0887, 0.9058], ["B", 0.3256, 0.8451, 0.7873], ["O", 0.9587, 0.7759, 0.7729], ["Ge", 0.6917, 0.6926, 0.6214], ["O", 0.2996, 0.1501, 0.963], ["Ge", 0.7331, 0.2865, 0.9381], ["Ge", 0.1076, 0.9368, 0.781], ["O", 0.8193, 0.5519, 0.7333], ["Ge", 0.4704, 0.2795, 0.9195], ["O", 0.4902, 0.5283, 0.9633], ["O", 0.1832, 0.3315, 0.9607], ["O", 0.1254, 0.0472, 0.7526], ["O", 0.2018, 0.3498, 0.7135], ["O", 0.3889, 0.0957, 0.9156], ["Ge", 0.48, 0.016, 0.9294], ["O", 0.2696, 0.6696, 0.8727], ["O", 0.6578, 0.7989, 0.7087], ["B", 0.9535, 0.3519, 0.9112], ["B", 0.0412, 0.1044, 0.8108], ["Ge", 0.0579, 0.3569, 0.7272], ["O", 0.0893, 0.1122, 0.9126], ["O", 0.6882, 0.6646, 0.6562], ["O", 0.9528, 0.6031, 0.9691], ["O", 0.7855, 0.7799, 0.9713], ["O", 0.8119, 0.2519, 0.8425], ["O", 0.5597, 0.7568, 0.8113], ["Ge", 0.8004, 0.0881, 0.8416], ["Ge", 0.5551, 0.077, 0.7217], ["Ge", 0.6401, 0.5099, 0.6745], ["O", 0.464, 0.8096, 0.6611], ["O", 0.9747, 0.8729, 0.6547], ["O", 0.2819, 0.6098, 0.9646], ["Ge", 0.7997, 0.4144, 0.7125], ["Ge", 0.9017, 0.4034, 0.8226], ["B", 0.5928, 0.4062, 0.8645], ["O", 0.5512, 0.012, 0.6887], ["O", 0.9546, 0.4058, 0.7093], ["O", 0.0869, 0.1667, 0.6538], ["O", 0.354, 0.2115, 0.6107], ["O", 0.9042, 0.1708, 0.6116], ["O", 0.9682, 0.7885, 0.9285], ["O", 0.2025, 0.8533, 0.9635], ["O", 0.3172, 0.537, 0.8011], ["Ge", 0.4908, 0.6063, 0.7883], ["Ge", 0.8958, 0.8775, 0.9442], ["O", 0.9851, 0.495, 0.6067], ["O", 0.3425, 0.5644, 0.915], ["Ge", 0.2435, 0.93, 0.7078], ["O", 0.9201, 0.2262, 0.9238], ["O", 0.8303, 0.9265, 0.754], ["O", 0.5813, 0.5511, 0.704], ["O", 0.8494, 0.6619, 0.6131], ["Ge", 0.0119, 0.7747, 0.6318], ["O", 0.7685, 0.4643, 0.6804], ["Ge", 0.3405, 0.4864, 0.7329], ["Ge", 0.0556, 0.2703, 0.6312], ["Ge", 0.0622, 0.0282, 0.6741], ["Ge", 0.9823, 0.0528, 0.7381], ["O", 0.0568, 0.9886, 0.81], ["O", 0.1934, 0.5132, 0.7465], ["O", 0.6517, 0.1354, 0.9179], ["O", 0.3397, 0.3233, 0.9241], ["O", 0.9676, 0.2031, 0.7454], ["O", 0.0461, 0.5877, 0.761], ["Ge", 0.4512, 0.804, 0.6262], ["Ge", 0.6614, 0.8654, 0.742], ["O", 0.0853, 0.7977, 0.7209], ["O", 0.0711, 0.6768, 0.6502], ["O", 0.7033, 0.5363, 0.8561], ["O", 0.1656, 0.3952, 0.8468], ["O", 0.2938, 0.7358, 0.7687], ["O", 0.796, 0.8517, 0.6029], ["Ge", 0.6577, 0.4713, 0.8218], ["O", 0.1328, 0.6641, 0.9189], ["O", 0.0092, 0.5384, 0.8453], ["O", 0.5059, 0.3646, 0.6578], ["O", 0.1953, 0.3598, 0.6089], ["O", 0.4355, 0.8593, 0.9136], ["O", 0.9662, 0.0263, 0.7028], ["O", 0.5439, 0.7282, 0.6117], ["O", 0.5417, 0.716, 0.7586], ["Ge", 0.3372, 0.5019, 0.9481], ["O", 0.2795, 0.669, 0.6138], ["O", 0.6083, 0.5481, 0.7971], ["O", 0.9151, 0.0908, 0.8169], ["O", 0.5146, 0.0204, 0.9638], ["O", 0.0587, 0.4044, 0.8933], ["O", 0.1538, 0.2289, 0.8026], ["B", 0.1803, 0.6194, 0.7602], ["O", 0.7859, 0.4431, 0.806], ["Ge", 0.0683, 0.724, 0.9445], ["Ge", 0.1065, 0.5607, 0.6322], ["B", 0.4395, 0.8892, 0.6796], ["O", 0.1404, 0.8765, 0.6084], ["O", 0.4335, 0.8849, 0.8046], ["Ge", 0.1882, 0.1838, 0.9433], ["O", 0.0197, 0.0334, 0.9627], ["O", 0.6219, 0.0008, 0.7437], ["O", 0.2516, 0.9153, 0.7865], ["O", 0.6484, 0.3137, 0.6108], ["O", 0.4182, 0.6245, 0.7096], ["O", 0.807, 0.9297, 0.9223], ["O", 0.0807, 0.4172, 0.6516], ["B", 0.5566, 0.6622, 0.7065], ["Ge", 0.9756, 0.6826, 0.7465], ["O", 0.867, 0.0645, 0.8723], ["Ge", 0.2969, 0.693, 0.9083], ["Ge", 0.1677, 0.3886, 0.8113], ["O", 0.5657, 0.5118, 0.608], ["O", 0.8747, 0.4102, 0.9185], ["O", 0.0177, 0.3923, 0.7991], ["O", 0.411, 0.4538, 0.7605]]}, "structure_after_r2scan": {"lattice_angstrom": [[9.567, 5.524, 0.0], [-9.567, 5.524, 0.0], [0.0, 0.0, 48.937]], "sites_fractional": [["Ga", 0.0028, 0.5001, 0.5705], ["Ga", 0.1697, 0.8396, 0.573], ["Ga", 0.982, 0.9846, 0.573], ["Ga", 0.1698, 0.3319, 0.5722], ["Ga", 0.3301, 0.6632, 0.5725], ["Ga", 0.3352, 0.1696, 0.5749], ["Ga", 0.5075, 0.5031, 0.5712], ["Ga", 0.6737, 0.836, 0.5738], ["Ga", 0.5033, 0.9988, 0.5741], ["Ga", 0.669, 0.3314, 0.5737], ["Ga", 0.8411, 0.6653, 0.5727], ["Ga", 0.847, 0.1734, 0.5756], ["N", 0.17, 0.6722, 0.5598], ["N", 0.339, 0.0048, 0.5611], ["N", 0.16, 0.1563, 0.562], ["N", 0.3387, 0.5018, 0.5602], ["N", 0.5002, 0.83, 0.5606], ["N", 0.5019, 0.3334, 0.5595], ["N", 0.6741, 0.669, 0.5596], ["N", 0.8316, 0.0057, 0.5591], ["N", 0.6735, 0.1658, 0.5621], ["N", 0.8333, 0.4977, 0.5597], ["N", 0.0007, 0.8316, 0.5592], ["N", 0.0057, 0.3355, 0.559], ["Ga", 0.1674, 0.668, 0.52], ["Ga", 0.3347, 0.0013, 0.5209], ["Ga", 0.1657, 0.1644, 0.5211], ["Ga", 0.3341, 0.5005, 0.52], ["Ga", 0.5003, 0.8332, 0.5206], ["Ga", 0.5003, 0.3329, 0.5202], ["Ga", 0.6681, 0.6676, 0.5201], ["Ga", 0.833, 0.0013, 0.52], ["Ga", 0.6683, 0.1664, 0.5214], ["Ga", 0.8324, 0.4996, 0.52], ["Ga", 0.9998, 0.8332, 0.5198], ["Ga", 0.9998, 0.3323, 0.5199], ["N", 0.0, 0.5, 0.5072], ["N", 0.1667, 0.8333, 0.5072], ["N", 0.0, 0.0, 0.5072], ["N", 0.1667, 0.3333, 0.5072], ["N", 0.3333, 0.6667, 0.5072], ["N", 0.3333, 0.1667, 0.5072], ["N", 0.5, 0.5, 0.5072], ["N", 0.6667, 0.8333, 0.5072], ["N", 0.5, 0.0, 0.5072], ["N", 0.6667, 0.3333, 0.5072], ["N", 0.8333, 0.6667, 0.5072], ["N", 0.8333, 0.1667, 0.5072], ["Ga", 0.0, 0.5, 0.4672], ["Ga", 0.1667, 0.8333, 0.4672], ["Ga", 0.0, 0.0, 0.4672], ["Ga", 0.1667, 0.3333, 0.4672], ["Ga", 0.3333, 0.6667, 0.4672], ["Ga", 0.3333, 0.1667, 0.4672], ["Ga", 0.5, 0.5, 0.4672], ["Ga", 0.6667, 0.8333, 0.4672], ["Ga", 0.5, 0.0, 0.4672], ["Ga", 0.6667, 0.3333, 0.4672], ["Ga", 0.8333, 0.6667, 0.4672], ["Ga", 0.8333, 0.1667, 0.4672], ["N", 0.1667, 0.6667, 0.4541], ["N", 0.3333, 1.0, 0.4541], ["N", 0.1667, 0.1667, 0.4541], ["N", 0.3333, 0.5, 0.4541], ["N", 0.5, 0.8333, 0.4541], ["N", 0.5, 0.3333, 0.4541], ["N", 0.6667, 0.6667, 0.4541], ["N", 0.8333, 1.0, 0.4541], ["N", 0.6667, 0.1667, 0.4541], ["N", 0.8333, 0.5, 0.4541], ["N", 0.0, 0.8333, 0.4541], ["N", 1.0, 0.3333, 0.4541], ["Ga", 0.1667, 0.6667, 0.4141], ["Ga", 0.3333, 1.0, 0.4141], ["Ga", 0.1667, 0.1667, 0.4141], ["Ga", 0.3333, 0.5, 0.4141], ["Ga", 0.5, 0.8333, 0.4141], ["Ga", 0.5, 0.3333, 0.4141], ["Ga", 0.6667, 0.6667, 0.4141], ["Ga", 0.8333, 1.0, 0.4141], ["Ga", 0.6667, 0.1667, 0.4141], ["Ga", 0.8333, 0.5, 0.4141], ["Ga", 0.0, 0.8333, 0.4141], ["Ga", 1.0, 0.3333, 0.4141], ["N", 0.0, 0.5, 0.401], ["N", 0.1667, 0.8333, 0.401], ["N", 0.0, 0.0, 0.401], ["N", 0.1667, 0.3333, 0.401], ["N", 0.3333, 0.6667, 0.401], ["N", 0.3333, 0.1667, 0.401], ["N", 0.5, 0.5, 0.401], ["N", 0.6667, 0.8333, 0.401], ["N", 0.5, 0.0, 0.401], ["N", 0.6667, 0.3333, 0.401], ["N", 0.8333, 0.6667, 0.401], ["N", 0.8333, 0.1667, 0.401], ["Ga", 0.0, 0.5, 0.3611], ["Ga", 0.1667, 0.8333, 0.3611], ["Ga", 0.0, 0.0, 0.3611], ["Ga", 0.1667, 0.3333, 0.3611], ["Ga", 0.3333, 0.6667, 0.3611], ["Ga", 0.3333, 0.1667, 0.3611], ["Ga", 0.5, 0.5, 0.3611], ["Ga", 0.6667, 0.8333, 0.3611], ["Ga", 0.5, 0.0, 0.3611], ["Ga", 0.6667, 0.3333, 0.3611], ["Ga", 0.8333, 0.6667, 0.3611], ["Ga", 0.8333, 0.1667, 0.3611], ["N", 0.1667, 0.6667, 0.348], ["N", 0.3333, 1.0, 0.348], ["N", 0.1667, 0.1667, 0.348], ["N", 0.3333, 0.5, 0.348], ["N", 0.5, 0.8333, 0.348], ["N", 0.5, 0.3333, 0.348], ["N", 0.6667, 0.6667, 0.348], ["N", 0.8333, 1.0, 0.348], ["N", 0.6667, 0.1667, 0.348], ["N", 0.8333, 0.5, 0.348], ["N", 0.0, 0.8333, 0.348], ["N", 1.0, 0.3333, 0.348], ["H", 0.3333, 1.0, 0.3271], ["H", 0.1667, 0.1667, 0.3271], ["H", 0.3333, 0.5, 0.3271], ["H", 0.5, 0.8333, 0.3271], ["H", 0.6667, 0.6667, 0.3271], ["H", 0.6667, 0.1667, 0.3271], ["H", 0.8333, 0.5, 0.3271], ["H", 0.0, 0.8333, 0.3271], ["H", 1.0, 0.3333, 0.3271], ["Ga", 0.9924, 0.5117, 0.9987], ["Ga", 0.1707, 0.8375, 0.0004], ["Ga", 0.0023, 0.0054, 0.0011], ["Ga", 0.1662, 0.3362, 0.0008], ["Ga", 0.3281, 0.6608, 1.0], ["Ga", 0.3301, 0.1642, 0.9998], ["Ga", 0.4986, 0.5001, 0.0001], ["Ga", 0.6764, 0.8259, 0.0002], ["Ga", 0.4955, 0.996, 0.0002], ["Ga", 0.6696, 0.3272, 0.0001], ["Ga", 0.8355, 0.6702, 0.9984], ["Ga", 0.8272, 0.1794, 0.0006], ["N", 0.1655, 0.6683, 0.0135], ["N", 0.3339, 0.0017, 0.014], ["N", 0.1661, 0.1705, 0.0139], ["N", 0.3318, 0.4971, 0.0143], ["N", 0.5035, 0.8287, 0.0108], ["N", 0.5012, 0.3313, 0.0113], ["N", 0.6653, 0.6598, 0.0146], ["N", 0.8324, 0.0081, 0.0112], ["N", 0.6579, 0.16, 0.0153], ["N", 0.8241, 0.4984, 0.0139], ["N", 0.0009, 0.8367, 0.0127], ["N", 0.0006, 0.3423, 0.0116], ["Ga", 0.1663, 0.6667, 0.0529], ["Ga", 0.3334, 0.0003, 0.0532], ["Ga", 0.1672, 0.1676, 0.0533], ["Ga", 0.3334, 0.4997, 0.0534], ["Ga", 0.5005, 0.8325, 0.052], ["Ga", 0.5007, 0.3333, 0.0521], ["Ga", 0.6666, 0.6651, 0.0535], ["Ga", 0.8329, 0.0014, 0.0526], ["Ga", 0.6651, 0.1659, 0.054], ["Ga", 0.8319, 0.5001, 0.0531], ["Ga", 0.9999, 0.8329, 0.0527], ["Ga", 0.0008, 0.3356, 0.0525], ["N", 0.0, 0.5, 0.0661], ["N", 0.1667, 0.8333, 0.0661], ["N", 0.0, 0.0, 0.0661], ["N", 0.1667, 0.3333, 0.0661], ["N", 0.3333, 0.6667, 0.0661], ["N", 0.3333, 0.1667, 0.0661], ["N", 0.5, 0.5, 0.0661], ["N", 0.6667, 0.8333, 0.0661], ["N", 0.5, 0.0, 0.0661], ["N", 0.6667, 0.3333, 0.0661], ["N", 0.8333, 0.6667, 0.0661], ["N", 0.8333, 0.1667, 0.0661], ["Ga", 0.0, 0.5, 0.1061], ["Ga", 0.1667, 0.8333, 0.1061], ["Ga", 0.0, 0.0, 0.1061], ["Ga", 0.1667, 0.3333, 0.1061], ["Ga", 0.3333, 0.6667, 0.1061], ["Ga", 0.3333, 0.1667, 0.1061], ["Ga", 0.5, 0.5, 0.1061], ["Ga", 0.6667, 0.8333, 0.1061], ["Ga", 0.5, 0.0, 0.1061], ["Ga", 0.6667, 0.3333, 0.1061], ["Ga", 0.8333, 0.6667, 0.1061], ["Ga", 0.8333, 0.1667, 0.1061], ["N", 0.1667, 0.6667, 0.1192], ["N", 0.3333, 1.0, 0.1192], ["N", 0.1667, 0.1667, 0.1192], ["N", 0.3333, 0.5, 0.1192], ["N", 0.5, 0.8333, 0.1192], ["N", 0.5, 0.3333, 0.1192], ["N", 0.6667, 0.6667, 0.1192], ["N", 0.8333, 1.0, 0.1192], ["N", 0.6667, 0.1667, 0.1192], ["N", 0.8333, 0.5, 0.1192], ["N", 0.0, 0.8333, 0.1192], ["N", 1.0, 0.3333, 0.1192], ["Ga", 0.1667, 0.6667, 0.1592], ["Ga", 0.3333, 1.0, 0.1592], ["Ga", 0.1667, 0.1667, 0.1592], ["Ga", 0.3333, 0.5, 0.1592], ["Ga", 0.5, 0.8333, 0.1592], ["Ga", 0.5, 0.3333, 0.1592], ["Ga", 0.6667, 0.6667, 0.1592], ["Ga", 0.8333, 1.0, 0.1592], ["Ga", 0.6667, 0.1667, 0.1592], ["Ga", 0.8333, 0.5, 0.1592], ["Ga", 0.0, 0.8333, 0.1592], ["Ga", 1.0, 0.3333, 0.1592], ["N", 0.0, 0.5, 0.1723], ["N", 0.1667, 0.8333, 0.1723], ["N", 0.0, 0.0, 0.1723], ["N", 0.1667, 0.3333, 0.1723], ["N", 0.3333, 0.6667, 0.1723], ["N", 0.3333, 0.1667, 0.1723], ["N", 0.5, 0.5, 0.1723], ["N", 0.6667, 0.8333, 0.1723], ["N", 0.5, 0.0, 0.1723], ["N", 0.6667, 0.3333, 0.1723], ["N", 0.8333, 0.6667, 0.1723], ["N", 0.8333, 0.1667, 0.1723], ["Ga", 0.0, 0.5, 0.2123], ["Ga", 0.1667, 0.8333, 0.2123], ["Ga", 0.0, 0.0, 0.2123], ["Ga", 0.1667, 0.3333, 0.2123], ["Ga", 0.3333, 0.6667, 0.2123], ["Ga", 0.3333, 0.1667, 0.2123], ["Ga", 0.5, 0.5, 0.2123], ["Ga", 0.6667, 0.8333, 0.2123], ["Ga", 0.5, 0.0, 0.2123], ["Ga", 0.6667, 0.3333, 0.2123], ["Ga", 0.8333, 0.6667, 0.2123], ["Ga", 0.8333, 0.1667, 0.2123], ["N", 0.1667, 0.6667, 0.2254], ["N", 0.3333, 1.0, 0.2254], ["N", 0.1667, 0.1667, 0.2254], ["N", 0.3333, 0.5, 0.2254], ["N", 0.5, 0.8333, 0.2254], ["N", 0.5, 0.3333, 0.2254], ["N", 0.6667, 0.6667, 0.2254], ["N", 0.8333, 1.0, 0.2254], ["N", 0.6667, 0.1667, 0.2254], ["N", 0.8333, 0.5, 0.2254], ["N", 0.0, 0.8333, 0.2254], ["N", 1.0, 0.3333, 0.2254], ["H", 0.3333, 1.0, 0.2462], ["H", 0.1667, 0.1667, 0.2462], ["H", 0.3333, 0.5, 0.2462], ["H", 0.5, 0.8333, 0.2462], ["H", 0.6667, 0.6667, 0.2462], ["H", 0.6667, 0.1667, 0.2462], ["H", 0.8333, 0.5, 0.2462], ["H", 0.0, 0.8333, 0.2462], ["H", 1.0, 0.3333, 0.2462], ["O", 0.7989, 0.2931, 0.9722], ["Ge", 0.1273, 0.5209, 0.8633], ["Ge", 0.5226, 0.3457, 0.6232], ["O", 0.3342, 0.8575, 0.6844], ["B", 0.5401, 0.8673, 0.8167], ["O", 0.5858, 0.4056, 0.8961], ["O", 0.4106, 0.0469, 0.7278], ["O", 0.6861, 0.2727, 0.7206], ["O", 0.2387, 0.0525, 0.6846], ["O", 0.492, 0.9636, 0.6112], ["O", 0.6378, 0.9704, 0.8337], ["O", 0.5299, 0.3341, 0.8478], ["O", 0.6122, 0.3387, 0.9477], ["Ge", 0.9283, 0.0961, 0.9055], ["B", 0.3488, 0.8696, 0.7848], ["O", 0.9806, 0.7997, 0.7692], ["Ge", 0.7108, 0.7036, 0.6206], ["O", 0.3041, 0.1563, 0.9631], ["Ge", 0.7402, 0.291, 0.9386], ["Ge", 0.129, 0.9592, 0.7787], ["O", 0.848, 0.5653, 0.7327], ["Ge", 0.4794, 0.296, 0.922], ["O", 0.4927, 0.5337, 0.9636], ["O", 0.1835, 0.3338, 0.9613], ["O", 0.1581, 0.0736, 0.7505], ["O", 0.2432, 0.3973, 0.7067], ["O", 0.399, 0.1142, 0.9156], ["Ge", 0.4812, 0.026, 0.9296], ["O", 0.267, 0.6799, 0.8732], ["O", 0.7153, 0.8214, 0.7128], ["B", 0.9553, 0.3576, 0.9098], ["B", 0.0483, 0.1179, 0.8089], ["Ge", 0.0939, 0.3922, 0.7209], ["O", 0.0955, 0.1199, 0.9127], ["O", 0.6973, 0.6806, 0.6557], ["O", 0.9508, 0.6057, 0.9693], ["O", 0.7868, 0.785, 0.9713], ["O", 0.8116, 0.2536, 0.8429], ["O", 0.5332, 0.7422, 0.8152], ["Ge", 0.8075, 0.0935, 0.8415], ["Ge", 0.5837, 0.0908, 0.7202], ["Ge", 0.6537, 0.5264, 0.6737], ["O", 0.4948, 0.8206, 0.6598], ["O", 0.9884, 0.8648, 0.6569], ["O", 0.284, 0.6112, 0.9644], ["Ge", 0.8227, 0.4328, 0.71], ["Ge", 0.8923, 0.4069, 0.8233], ["B", 0.6009, 0.4283, 0.869], ["O", 0.5835, 0.0186, 0.6882], ["O", 0.9795, 0.4309, 0.7047], ["O", 0.0936, 0.1555, 0.6501], ["O", 0.3618, 0.2195, 0.6112], ["O", 0.9054, 0.1703, 0.6113], ["O", 0.9674, 0.7914, 0.9282], ["O", 0.1994, 0.8558, 0.9634], ["O", 0.299, 0.5459, 0.7928], ["Ge", 0.4873, 0.6149, 0.788], ["Ge", 0.896, 0.8813, 0.9441], ["O", 0.997, 0.5002, 0.607], ["O", 0.3439, 0.5713, 0.9149], ["Ge", 0.2717, 0.9435, 0.7054], ["O", 0.9254, 0.2338, 0.9229], ["O", 0.8726, 0.9778, 0.7561], ["O", 0.6002, 0.5704, 0.7037], ["O", 0.8573, 0.6605, 0.614], ["Ge", 0.0232, 0.7692, 0.6326], ["O", 0.7862, 0.4862, 0.6789], ["Ge", 0.3714, 0.5265, 0.7288], ["Ge", 0.0589, 0.2666, 0.6304], ["Ge", 0.0785, 0.0298, 0.6729], ["Ge", 0.0184, 0.0861, 0.7364], ["O", 0.0736, 0.0078, 0.8074], ["O", 0.2231, 0.5556, 0.7392], ["O", 0.6553, 0.14, 0.9186], ["O", 0.3437, 0.3344, 0.9256], ["O", 0.0182, 0.2456, 0.7413], ["O", 0.0799, 0.616, 0.7625], ["Ge", 0.4648, 0.8102, 0.6254], ["Ge", 0.7002, 0.8926, 0.7446], ["O", 0.1172, 0.8088, 0.7192], ["O", 0.0865, 0.6741, 0.6508], ["O", 0.7018, 0.5569, 0.8578], ["O", 0.1792, 0.4226, 0.8436], ["O", 0.3286, 0.7717, 0.7642], ["O", 0.8219, 0.8613, 0.6016], ["Ge", 0.6456, 0.4737, 0.8252], ["O", 0.1296, 0.6616, 0.9197], ["O", 0.0028, 0.5436, 0.8454], ["O", 0.5187, 0.3781, 0.6581], ["O", 0.197, 0.364, 0.6084], ["O", 0.4304, 0.8669, 0.9143], ["O", 0.9931, 0.0476, 0.7016], ["O", 0.5729, 0.7523, 0.6103], ["O", 0.5908, 0.7536, 0.7642], ["Ge", 0.3393, 0.5035, 0.9476], ["O", 0.2952, 0.6662, 0.6143], ["O", 0.5715, 0.5262, 0.8006], ["O", 0.921, 0.0948, 0.8168], ["O", 0.514, 0.0291, 0.9641], ["O", 0.0565, 0.4062, 0.8909], ["O", 0.1534, 0.246, 0.8003], ["B", 0.2136, 0.6515, 0.7572], ["O", 0.7712, 0.445, 0.8086], ["Ge", 0.0655, 0.7256, 0.9445], ["Ge", 0.1199, 0.5579, 0.6322], ["B", 0.4698, 0.9012, 0.6781], ["O", 0.1485, 0.8722, 0.609], ["O", 0.4494, 0.9032, 0.8037], ["Ge", 0.1895, 0.1879, 0.9439], ["O", 0.0225, 0.0358, 0.9628], ["O", 0.649, 0.02, 0.7436], ["O", 0.2713, 0.936, 0.7848], ["O", 0.6563, 0.3224, 0.6111], ["O", 0.4707, 0.6817, 0.7107], ["O", 0.8118, 0.9391, 0.9223], ["O", 0.0869, 0.4116, 0.6518], ["B", 0.6015, 0.6962, 0.7076], ["Ge", 0.0047, 0.7001, 0.7452], ["O", 0.8762, 0.0707, 0.8719], ["Ge", 0.2958, 0.6984, 0.9088], ["Ge", 0.1597, 0.4034, 0.8083], ["O", 0.5724, 0.5213, 0.6083], ["O", 0.8772, 0.4156, 0.9181], ["O", 0.0007, 0.3935, 0.7985], ["O", 0.4332, 0.4882, 0.757]]}, "definitions": "The barrier for holes is the channel's valence edge less the insulator's, and that for electrons is the insulator's conduction edge less the channel's. By our own rule, the glass's valence edge passes over one filled level for every 20 anions, which in oxides usually puts it 0.2 to 0.7 eV under the highest, and with nitrogen can put it further. Its conduction edge passes over up to as many empty levels that are spread over fewer than ten atoms.", "run_times": ["r²SCAN and HSE06 on the channel's crystal (4 atoms): 11 s on 16 vCPUs (Intel Xeon).", "melt, quench and vibrations of the glass with PET-MAD, 6 runs (116 atoms): 2,607 to 2,742 s each on 4 vCPUs (AMD EPYC).", "r²SCAN relaxation of the glass in the DFT code, 6 runs (116 atoms): 144 to 982 s each on 16 vCPUs (AMD EPYC, Intel Xeon).", "levels of the glass in the DFT code, once with HSE06 and twice with dielectric-dependent PBE0, 6 runs (116 atoms): 396 to 903 s each on 16 vCPUs (AMD EPYC, Intel Xeon).", "melt and quench of the insulator on the channel with PET-MAD, 10 runs (293 atoms): 1,197 to 1,933 s each on 16 vCPUs (AMD EPYC).", "r²SCAN relaxation of the stack in the DFT code, 10 runs (383 atoms): 331 to 1,830 s each on 16 vCPUs (AMD EPYC, Intel Xeon)."]}